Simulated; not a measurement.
{"formula": "Y6AuZn5", "space_group": "Cmmm", "property": "electric field gradients and quadrupole couplings", "method": {"name": "r²SCAN", "program": "dft", "known_error": "These runs use's own PAW data, which differ from the ground state's."}, "notes": ["The gradients are for atoms at rest. Vzz is the tensor's principal value of largest size. A coupling is the size of eQVzz/h, for the isotope's tabulated quadrupole moment Q (Stone, IAEA, INDC(NDS)-0833, 2021). A site's number counts its element's sites in the structure's order.", "Spin–orbit coupling is left out, which can move the gradients at and beside Au. In our tests it moved some heavy elements' by next to nothing, and Bi's in Bi₂Se₃ by over half."], "caution": "Some of these results are doubtful; see the notes after them.", "structure": {"cell": {"a": 5.052, "b": 15.144, "c": 7.119}, "sites": [["Y", "4k", 0, 0, 0.2494], ["Y", "8n", 0, 0.3337, 0.2507], ["Au", "2b", 0.5, 0, 0], ["Zn", "2c", 0.5, 0, 0.5], ["Zn", "4i", 0, 0.1723, 0], ["Zn", "4j", 0, 0.1679, 0.5]], "relaxed_in": "r²SCAN", "starting_structure": "a calculated one from the Alexandria database"}, "values": {"sites": {"Y1": {"Vzz_1e21_V_per_m2": -1.4, "asymmetry": 0.33}, "Y2": {"Vzz_1e21_V_per_m2": -0.75, "asymmetry": 0.08}, "Au": {"Vzz_1e21_V_per_m2": 3.22, "asymmetry": 0.37, "Vzz_axis": "along b", "isotope": "197Au", "quadrupole_coupling_size_MHz": 42.6, "highest_NQR_line_MHz": 21.8}, "Zn1": {"Vzz_1e21_V_per_m2": 2.59, "asymmetry": 0.01, "isotope": "67Zn", "quadrupole_coupling_size_MHz": 7.65, "highest_NQR_line_MHz": 2.3}, "Zn2": {"Vzz_1e21_V_per_m2": -0.86, "asymmetry": 0.04, "isotope": "67Zn", "quadrupole_coupling_size_MHz": 2.53, "highest_NQR_line_MHz": 0.758}, "Zn3": {"Vzz_1e21_V_per_m2": null}}}, "ground_state": {"method": "r²SCAN", "program": "dft", "energy_above_hull_meV_per_atom": 6, "magnetic_order": "none"}, "notes_on_the_results": {"notes": ["In 10²¹ V/m², Vzz comes out as −0.08 (asymmetry 0.59) at Zn3. That isn't given as a value, since it changes much with the k-points.", "At Au, a coarser mesh of k-points changes the gradient by 12%.", "By Löwdin's projections in the DFT code, Au's d orbitals hold 9.57 electrons, and dxy + dx²−y² − (dxz + dyz)/2 − dz² is −0.01, with z along the axis of Vzz. These counts move charge from anions to cations, so they compare only between sites with like neighbours, and to about 0.03 electron. A positive imbalance makes Vzz more positive, but uneven p orbitals, which aren't counted, often outweigh it.", "The gradient at Au is less sure than the known error says. Those of linear gold(I) were 11 to 38% too small, and those of square-planar gold(III) up to 1.9 mm/s off, most of all where the measured one is near zero.", "At Y1, Y2, Zn1 and Zn2, a coarser mesh of k-points may change the gradient by up to a quarter, or by 0.04 × 10²¹ V/m² where it is small."]}, "run_times": {"this_property": ["r²SCAN single point with electric field gradients (12 atoms, 648 k-points): 1.8 min on 4 vCPUs (Intel Xeon).", "r²SCAN single point with electric field gradients on a coarser k-mesh as a check (12 atoms, 320 k-points): 73 s on 4 vCPUs (Intel Xeon).", "r²SCAN single point (12 atoms, 320 k-points): 17 s on 16 vCPUs (AMD EPYC).", "Together these used 16 vCPU-minutes."]}}